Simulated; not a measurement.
{"formula": "SrCa2O3", "space_group": "P-3m1", "property": "point defect", "of": {"defect": "interstitial O"}, "method": {"name": "r²SCAN supercell at one k-point, searched from several starting structures in PBEsol, corrected for its size, and set against HSE06's band edges", "program": "VASP 6.6.1, with our DFT code for the band edges and the permittivity, and pydefect 0.10.1 for the correction"}, "notes": ["Charges from +2 to −2 were calculated, in a supercell of 54 atoms whose images lie 10.4 Å apart. There, at one mean-value k-point, away from Γ, VASP relaxed 18 defect structures with PBEsol, and then, with r²SCAN, the best at each charge that the defect held. A relaxation stops, often at its first step in the second functional, once it is predicted to gain under 4 meV more in the first or 8 meV in the second, and that gain is counted. One that runs out of steps may have up to 50 meV left. The size correction (after Kumagai and Oba) uses a static permittivity of 15.2 to 15.3 by axis.", "The remaining notes are on the crystal's structure and ground state.", "The gap in r²SCAN is typically 20 to 30% too narrow, by our tests."], "caution": "Some of these results are doubtful; see the notes after them.", "structure": {"cell": {"a": 3.474, "c": 8.536}, "sites": [["Sr", "1a", 0, 0, 0], ["Ca", "2d", "1/3", "2/3", 0.3401], ["O", "1b", 0, 0, 0.5], ["O", "2d", "1/3", "2/3", 0.8198]], "relaxed_in": "r²SCAN", "starting_structure": "a calculated one from the Open Quantum Materials Database"}, "values": {"host_band_gap_eV": 5.0, "stable_charges": [1, 0, -2], "transition_levels": [{"charges": "+1/0", "above_valence_band_eV": 0.6, "below_conduction_band_eV": 4.4}, {"charges": "0/-2", "above_valence_band_eV": 3.13, "below_conduction_band_eV": 1.88}], "formation_energy_with_fermi_level_at_valence_band_top_eV": {"+1": 1.55, "0": 2.15, "-1": 5.57, "-2": 8.4}, "formation_energy_with_fermi_level_in_mid_gap_eV": 2.15, "growth_for_these_energies": {"favours_the_defect": "most", "chemical_potentials_from_elements_at_0_K_eV": {"O": -1.1}, "in_equilibrium_with": ["the phases into which the crystal would decompose, in its place", "O₂ gas at 1000 K and 1 bar"]}, "opposite_growth": {"chemical_potentials_from_elements_at_0_K_eV": {"O": -5.95}, "in_equilibrium_with": ["the phases into which the crystal would decompose, in its place", "elemental Sr", "solid SrO from the Materials Project"], "adds_to_formation_energy_eV": 4.85}, "unpaired_electrons": {"+1": 1, "0": 0, "-2": 0}, "capture_of_a_carrier": {"charge_before": -2, "captures": "hole", "zero_phonon_line_eV": 2.83, "relaxation_energy_eV": 1.23, "mean_phonon_energy_meV": 36, "huang_rhys_factor": 34.1, "classical_barrier_to_nonradiative_capture_eV": 0.53, "emission_peak_if_radiative_eV": 1.61, "emission_width_at_300_K_eV": 0.64}}, "ground_state": {"method": "r²SCAN", "program": "our DFT code", "energy_above_hull_meV_per_atom": 25, "magnetic_order": "none"}, "notes_on_the_results": {"notes": ["Aligned by the mean electrostatic potential, HSE06's valence-band top lies 0.73 eV below r²SCAN's, and its conduction-band bottom 0.35 eV above r²SCAN's, whose gap is 3.92 eV with the supercell's settings. Unless it is said below, a deep level stays put while those edges move, so its depth changes by that edge's shift.", "The level (0/−2) takes more than one electron at once (negative U), and there the charge −1 lies 0.29 eV higher.", "At a charge of −2, it has 1 Ca at 2.09 Å, 3 Sr at 2.17 Å and 2 O at 2.55 Å. At a charge of 0, it has 1 O at 1.47 Å, and one O atom has moved 0.7 Å away from it. At a charge of +1, with one unpaired electron and 49% of the atoms' spin on two O, it has 1 O at 1.43 Å, and one O atom has moved 0.7 Å away from it.", "These energies put the crystal 25 meV per atom above its competing phases of other formulas, which is within the functional's error, so it is taken as level with them, which narrows the chemical potentials' range or fixes them. From its element at 0 K, whatever else that would form, it costs 1.10 eV less.", "At a charge of −2 the defect can capture a hole from the valence-band top, which frees 2.83 eV. The atoms then move, by 4.3 amu^½ Å in mass-weighted distance, and give 1.23 eV to phonons, so the emission peaks at 1.61 eV. Of that relaxation, 0.47 eV is the correction for the cell's size, mostly for the ions' polarisation beyond it. The motion and its forces are only those within the cell. By the forces that set off that motion, the phonons' mean energy is 36 meV, and so the Huang–Rhys factor is 34. That makes the band 0.49 eV wide at half its height in the cold, and 0.64 eV at 300 K. The two states' parabolas cross 0.53 eV up, which is the classical barrier to capture without light. Any error in HSE06's gap passes into these energies. This capture is at the level (−1/−2), 2.83 eV above the valence-band top and 2.17 eV below the conduction-band bottom. That isn't among the levels above, since the state at a charge of −1 misses being stable by 0.29 eV where it comes nearest. In that state, with one unpaired electron and 53% of the atoms' spin on one O, it has 1 Ca at 2.08 Å, 3 Sr at 2.19 to 2.38 Å and 2 O at 2.26 Å. Stiff modes rule the phonons' mean energy, so the Huang–Rhys factor is a lower bound. The hole is taken from its band's edge, though by this method it first traps itself in this crystal, by perhaps 0.26 eV, which would lower the zero-phonon line by as much. In our tests in GaN, this method's emission peaks were 0.15 to 0.9 eV too low.", "O₂ is taken as no richer than at 1000 K and 1 bar, and all else is at 0 K. With the Fermi level less than 0.80 eV below the conduction-band bottom its energy is below zero, so it would form until it had pushed the Fermi level back.", "The level (+1/0) lies inside r²SCAN's own valence band, and would leave the gap if it moved with that edge to HSE06's. Each charge's spin was chosen at a k-point that splits degenerate levels, and in PBEsol unless another came close there, so a higher one may be the true one. Only its likeliest places were calculated, so a lower one may have been missed. Only the nearest neighbours are listed, so longer bonds may be left out. HSE06 often makes so wide a gap too narrow, by a few tenths of an eV or, in the widest, by over 2 eV, so levels may lie further from one edge or both than is given, and one just inside the true gap may be missed. The edges' error also passes into the formation energies of charged states, and of those with a shallow or localised carrier."], "on_the_method": {"known_error": "This sort of defect wasn't checked systematically, but donors' levels deeper than 0.1 eV were 0.4 eV from measured ones on average, and anion vacancies' 0.6 eV; formation energies were 0.5 eV off for Schottky and Frenkel pairs, nearly all in halides, and a like calculation of neutral oxygen vacancies was 0.8 eV off."}}, "run_times": {"this_property": ["Our DFT code, r²SCAN single point (6 atoms, 144 k-points): 4 s on 4 vCPUs (AMD EPYC).", "Our DFT code, HSE06 single point with band energies (6 atoms, 81 k-points, bands at 1 k-point): 15 s on 16 vCPUs (AMD EPYC).", "Our DFT code, r²SCAN single point with band energies (6 atoms, 243 k-points, bands at 4 k-points): 5 s on 4 vCPUs (AMD EPYC).", "Our DFT code, r²SCAN DFPT Γ-point phonons, permittivity and Born charges with their ground state (6 atoms, 144 k-points, further k-points of its own for the field's response): 31 s on 4 vCPUs (AMD EPYC).", "pydefect, finite-size charge corrections, 19 runs: 2 to 3 s each on 4 vCPUs (AMD EPYC), summing to 39 s.", "Its runs, timed or not, include those on the perfect crystal, and any on an element, but not those behind its hull of competing phases."]}}